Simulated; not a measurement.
{"formula": "C14H14S2", "space_group": "P2_1/c", "property": "orbital make-up of the electronic states", "method": {"name": "r²SCAN+rVV10, with Löwdin's projections of the states", "program": "our DFT code", "known_error": "In our tests on 61 crystals, our DFT code and VASP agreed within 0.05 eV on a centre and 1 point on a share nine times in ten, but another choice of orbitals often changes a share by 10 to 60% of itself, and typically moves a centre by 0.1 eV, or by 0.3 for an early metal's d and 0.7 for a metal's p."}, "notes": ["Our DFT code projects the states on free atoms' orbitals, made orthogonal by Löwdin's method, and our own script averages over energy, so counts and shares are approximate.", "A shell's centre is the mean energy of the middle 80% of its filled states, over all its element's atoms, and its marks are the means around their 10% and 90% points. Its count includes its share of the bonds, so a formally empty shell has one too.", "Energies are from the valence-band top, and states are counted down to −12 eV, or −17 for C 2p and S 3p. A shell may have gaps between its marks, so its centre is a mean and needn't be a level. Weight in a distant band can pull a mark far out, and the centre too.", "The shares of the highest filled and the lowest empty state are means over any states that are degenerate with them. Those within 0.3 eV can differ, since a flatter band nearby can outweigh that state.", "The rest of the states lies in shells that aren't named, such as most elements' outer s, or in no orbital, as between the atoms.", "The remaining notes are on the crystal's structure and ground state.", "In a crystal of molecules, the gap in r²SCAN+rVV10 was typically 35 to 45% narrower than by G₀W₀ in our tests."], "values": {"filled_shells": {"C 2p": {"electrons_per_atom": 3.1, "centre_eV": null, "lower_mark_eV": null, "upper_mark_eV": -1.6}, "H 1s": {"electrons_per_atom": 0.7, "centre_eV": -6.05, "lower_mark_eV": -10.2, "upper_mark_eV": -3.3}, "S 3p": {"electrons_per_atom": 4.1, "centre_eV": -3.08, "lower_mark_eV": -8.3, "upper_mark_eV": -0.2}}, "shares_within_0.3_eV_of_the_valence_band_top_percent": {"S 3p": 54, "C 2p": 43, "H 1s": 1, "the rest": 2}, "shares_within_0.3_eV_of_the_conduction_band_bottom_percent": {"C 2p": 86, "S 3p": 2, "H 1s": 2, "the rest": 10}, "shares_of_the_highest_filled_state_percent": {"S 3p": 50, "C 2p": 47, "H 1s": 1, "the rest": 2}, "shares_of_the_lowest_empty_state_percent": {"C 2p": 90, "S 3p": 1, "the rest": 8}}, "structure": {"cell": {"a": 5.81, "b": 7.243, "c": 13.881, "beta": 97.09}, "sites": [["C", "4e", 0.0387, 0.0384, 0.3309], ["C", "4e", 0.0685, 0.0287, 0.233], ["C", "4e", 0.1092, 0.0567, 0.0139], ["C", "4e", 0.206, 0.5311, 0.9017], ["C", "4e", 0.2692, 0.5515, 0.7056], ["C", "4e", 0.4053, 0.6122, 0.8742], ["C", "4e", 0.4372, 0.6227, 0.777], ["H", "4e", 0.0653, 0.5852, 0.3202], ["H", "4e", 0.0716, 0.1816, 0.0532], ["H", "4e", 0.1177, 0.6014, 0.1488], ["H", "4e", 0.1866, 0.0993, 0.9496], ["H", "4e", 0.1826, 0.5241, 0.9779], ["H", "4e", 0.4067, 0.1851, 0.7441], ["H", "4e", 0.4644, 0.1682, 0.571], ["S", "4e", 0.3357, 0.5723, 0.5857]], "relaxed_in": "r²SCAN+rVV10", "starting_structure": "a measured one from the Crystallography Open Database"}, "ground_state": {"method": "r²SCAN+rVV10", "program": "our DFT code", "energy_above_hull_meV_per_atom": 135, "magnetic_order": "none"}, "notes_on_the_results": {"notes": ["Part of C 2p lies far down, among the s bands, which pull its lower mark down to −11.6 eV, and can pull its centre too, which comes out at −5.54 eV, so neither is given as a value.", "The remaining notes are on the crystal's structure and ground state.", "Its volume ends 6% smaller than in the measured structure from which it began. The calculation leaves out thermal and zero-point expansion."]}, "run_times": {"this_property": ["Our DFT code, r²SCAN+rVV10 single point with density of states (60 atoms, 60 k-points, 320-point k-mesh for the density of states): 99 s on 16 vCPUs (Intel Xeon)."]}}